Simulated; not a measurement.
{"molecule": "SiCl2(CO)", "what": "The cross section and rate for the ionisation of carbonyldichlorosilicon by electrons, with its polarisability, in the gas", "formula": "CCl2OSi", "ligands": {"CO": "carbonyl"}, "about": "Each species is calculated as one molecule in vacuum, in its lowest form found. Molecules are chosen to fill series, and some have never been made.", "note": "SiCl2(CO) has its CO only loosely held, 2.7 Å from Si at the nearest, with no true bond.", "series": ["The ions of MCl2(CO), in the gas", "The ions of SiCl2L (L neutral), in the gas"], "method": {"structure": "The lowest form found of the neutral, a singlet, from starts that the learned potential OrbMol-v2 proposed. It was relaxed in ωB97X-D3(BJ), in PySCF.", "cross_section": "The binary-encounter-Bethe (BEB) model of Kim and Rudd (Phys. Rev. A 50, 3954), a formula with no fitted constant, on the binding and kinetic energies of Hartree–Fock orbitals from PySCF 2.15.1. Those are in def2-TZVP. The level with the largest share (94%) of the orbital that ωB97X-D3(BJ)'s ion lacks is moved to ωB97M-V's vertical ionisation energy, as is any that lies above that, and the others keep Hartree–Fock's energies, which are often too deep. The rates depend strongly on those levels, so they're rougher than the peak. It's the total over all the ions that a collision gives, but leaves out excitation followed by autoionisation. Orbitals of like energies are listed together. Atoms beyond Ne have that basis uncontracted, and SBKJC core potentials, after Huo and Kim (Chem. Phys. Lett. 319, 576). Ionisation from those cores is left out.", "on_G₀W₀'s_levels": "The same sum, on ωB97X-D3(BJ)'s orbitals in that basis, with their binding energies from PySCF's G₀W₀ (density-fitted, by analytic continuation), and with no level moved. Each estimates a band of the photoelectron spectrum, without spin–orbit coupling, though beyond about 20 eV a real band often breaks up into satellites. Levels that DFT puts deeper than 40 eV only keep DFT's energies, and are marked so. A level's make-up is Löwdin's, in the free atoms' orbitals.", "dipole_and_polarisability": "ωB97M-V without its VV10 term, in PySCF, with all electrons in x2c-TZVPPall and diffuse functions. The polarisability is the electronic part alone, from the dipole in small static fields."}, "checks_against_measurements": ["On 13 measured peak cross sections of main-group molecules (etchants, CO2 and halides of Si, Ga, Ge and Sn), BEB on Hartree–Fock's levels is off by a mean of 1.54 Å² (20.6%), and it misses the limits that were set beforehand (20% in values, 50% in their differences, and 85% of those with the right sign). Its mean signed error is -9.8%, and its largest is 3.71 Å². Its differences between related molecules are 38% off, and 10 of the 11 that are clearly not zero have the right sign. On those 13, BEB on G₀W₀'s levels is off by 22.7%, and misses the limits too. On 7 more (alcohols, oxides of nitrogen and C2H2), which are too few to judge, the two are off by 12.5% and 20.6%, or 16.1% and 19.5% with a rough value for SiMe4.", "The rates, and the cross sections away from the peak, aren't checked.", "On 240 measured photoelectron bands up to 20 eV, of 50 small closed-shell molecules with no metal (matched in order), G₀W₀ is off by a mean of 0.24 eV (1.6%) and at most 1.0 eV, which passes the limit of 3% that was set beforehand. On 58 measured first bands of closed shells, many with heavy atoms, G₀W₀ is off by a mean of 0.15 eV (1.3%) and at most 0.5 eV, which passes the limit of 3% that was set beforehand. Radicals' aren't checked.", "On 16 measured polarisabilities (of hydrides, halides, three metallocenes and OsO4), ωB97M-V is off by a mean of 0.31 Å³ (3.6%), which passes the limit of 6% that was set beforehand, as do its trends. It had no case like this one, so this counts as unchecked."], "vertical_ionisation_energy_eV": {"ωB97M-V": 9.62, "PBE0-D3(BJ)": 9.45, "r²SCAN-D4": 9.29, "B2GP-PLYP-D3(BJ)": 9.51, "CCSD(T)": 9.65}, "Hartree–Fock_orbitals_[binding_eV,kinetic_eV,electrons]": [[9.8, 17.7, 2, "moved to the ionisation energy"], [12.3, 24.8, 2], [12.8, 23.1, 2], [13.3, 24.5, 2], [13.9, 19.9, 2], [14.8, 22.4, 2], [16.5, 34.8, 2], [18.3, 54.1, 4], [18.5, 20.2, 2], [22.7, 71.9, 2], [29.5, 14.9, 2], [30.4, 13.1, 2], [42.3, 78.9, 2], [310.1, 436.2, 2], [563.2, 794.4, 2]], "BEB_cross_section_Å²": {"10 eV": 0.0737, "12 eV": 0.48, "15 eV": 1.69, "20 eV": 4.35, "30 eV": 8.2, "50 eV": 11.3, "70 eV": 11.8, "100 eV": 11.4, "200 eV": 8.92, "500 eV": 5.18, "1000 eV": 3.13}, "its_peak": {"eV": 72, "Å²": 11.8}, "BEB_rate_coefficient_for_Maxwellian_electrons_m³_per_s": {"kT = 2 eV": {"value": 2.9e-16, "with_the_methods'_highest_and_lowest_ionisation_energies": [2.8e-16, 3.4e-16]}, "kT = 3 eV": {"value": 2.4e-15, "with_the_methods'_highest_and_lowest_ionisation_energies": [2.3e-15, 2.6e-15]}, "kT = 5 eV": {"value": 1.6e-14, "with_the_methods'_highest_and_lowest_ionisation_energies": [1.6e-14, 1.7e-14]}, "kT = 10 eV": {"value": 8.2e-14, "with_the_methods'_highest_and_lowest_ionisation_energies": [8.2e-14, 8.5e-14]}}, "on_G₀W₀'s_levels": {"G₀W₀_levels_[binding_eV,kinetic_eV,electrons,make-up]": [[9.7, 19.1, 2, "36% Cl 3p, 35% Si 3s"], [11.5, 25.0, 2, "99% Cl 3p"], [12.0, 23.3, 2, "99% Cl 3p"], [12.4, 26.1, 2, "81% Cl 3p"], [13.0, 19.7, 2, "84% Cl 3p"], [13.9, 22.4, 2, "83% Cl 3p"], [15.1, 35.8, 2, "33% C 2s, 23% C 2p"], [17.0, 18.9, 2, "41% Cl 3p, 32% Si 3s"], [17.6, 55.6, 4, "71% O 2p, 26% C 2p"], [20.5, 72.1, 2, "61% O 2p, 21% O 2s"], [24.9, 15.0, 2, "88% Cl 3s"], [25.6, 13.0, 2, "79% Cl 3s"], [36.7, 80.1, 2, "58% O 2s"], [283.7, 435.4, 2, "100% C 1s", "DFT's"], [526.6, 793.7, 2, "100% O 1s", "DFT's"]], "BEB_cross_section_Å²": {"10 eV": 0.0496, "12 eV": 0.481, "15 eV": 2.1, "20 eV": 5.15, "30 eV": 9.4, "50 eV": 12.6, "70 eV": 13.1, "100 eV": 12.6, "200 eV": 9.75, "500 eV": 5.62, "1000 eV": 3.38}, "its_peak": {"eV": 69, "Å²": 13.1}, "BEB_rate_coefficient_for_Maxwellian_electrons_m³_per_s": {"kT = 2 eV": 3.3e-16, "kT = 3 eV": 2.8e-15, "kT = 5 eV": 1.8e-14, "kT = 10 eV": 9.4e-14}, "agreement": "Its first level, at 9.73 eV, is 1% above ωB97M-V's vertical ionisation energy. Its peak is 11% above that on Hartree–Fock's levels, and its rate at kT = 3 eV is 17% above theirs."}, "in_ωB97M-V": {"dipole_moment_D": 1.82, "mean_polarisability_Å³": 10.8}, "atoms_in_ωB97X-D3(BJ)_Å": "Si 0.000 0.000 0.000; Cl -0.941 1.383 1.251; Cl 0.401 1.205 -1.658; C 2.356 0.868 1.035; O 3.328 1.235 1.458", "run_times": ["ωB97X-D3(BJ) relaxations of a neutral species, with its vibrations, and its single points in four functionals and with spin–orbit coupling, and its ions at that structure, its Hartree–Fock orbitals and its dipole in small fields, in PySCF (5 atoms): 285 s on 4 vCPUs (AMD EPYC).", "ωB97X-D3(BJ) single points of a neutral and its cation, with the neutral's Hartree–Fock orbitals and G0W0 levels, in PySCF (5 atoms): 26 s on 4 vCPUs (AMD EPYC)."]}